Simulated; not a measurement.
{"material": "amorphous SiO₂/largely crystalline HfO₂ with an oxide layer of 75% Ac and 25% Ce", "family": "dipole layers between amorphous silica and largely crystalline hafnia", "design": {"dopant": "Ac", "codopant": "Ce", "share": 25}, "added_cations_1e14_per_cm2": {"Ac": 5.44, "Ce": 1.81}, "method": "Learned potentials made this structure. NEP89 quenched the two films, and PET-MAD relaxed them, and then, with every mass set to 25 u, melted the middle of the stack at 5000 K, held it at 3200 K for 4.5 ps, cooled it to 1400 K in 9 ps and then to 100 K, and relaxed it. r²SCAN at 500 eV (PAW, Γ point, dipole correction) then relaxed it for up to 12 steps, towards 0.12 eV/Å. Atoms tagged 0 stayed where the potentials put them, and those tagged 2 moved as one body. The undoped stacks' and crystalline oxides' values were calculated beforehand in the DFT code, with the same PAW files. A threshold shift is the vacuum step of a blank, which is the same stack with a layer of HfO₂, less this stack's.", "check_against_measurements": "This method missed its check: for six elements, differences between mean shifts were 0.32 V off, where 0.25 was allowed and predicting no change gives 0.44. That supports a large change's direction, and not its size. The other quantities are unchecked. No measured shift was compared for Ac. No measured shift was compared for Ce.", "limits": "There is no silicon channel, gate metal or fixed charge, and the layer was put at the interface by hand. The potentials have no explicit long-range electrostatics. PET-MAD's energies favour large dipoles more than r²SCAN's do, so it probably exaggerates differences between layers. The slab's free faces can set its gap. The melt's height is fixed by an assumed volume for each oxide, which the added thickness mostly repeats.", "note": "This is one small glass. Its step scatters from glass to glass by 0.6 to 1.2 V, depending on the layer, so only the mean of many is a prediction. A state's shares are as the DFT code divides it among the atoms, and another division would give other shares.", "zero_of_the_shifts": "The blank only adds HfO₂ to HfO₂, which should shift nothing, yet its vacuum step lies 0.26 ± 0.05 V from that of the stack with no layer, for an unknown cause. So the zero of these shifts is unsure by about that much, and those from the blank were mostly more negative than the measured ones.", "threshold_shift_of_all_cells_V": {"mean": -0.518, "standard_error": 0.067, "cells": 126, "mean_from_the_stack_with_no_layer": -0.249}, "r2SCAN": {"vacuum_step_hafnia_less_silica_eV": -2.26, "slab_gap_eV": 1.023, "highest_filled_state_shares": {"O": 0.94, "Si": 0.06, "Hf": 0.0, "Ac": 0.0, "Ce": 0.0}, "lowest_empty_state_shares": {"O": 0.03, "Si": 0.0, "Hf": 0.0, "Ac": 0.0, "Ce": 0.96}, "threshold_shift_V": 0.832, "largest_force_left_eV_per_angstrom": 0.236, "dopants": {"Ac": {"effective_coordination_number": 5.89, "oxygen_bond_angstrom": 2.547, "share_of_its_oxygens_on_Si": 0.42, "share_of_its_oxygens_on_Hf": 0.46}, "Ce": {"effective_coordination_number": 5.14, "oxygen_bond_angstrom": 2.266, "share_of_its_oxygens_on_Si": 0.17, "share_of_its_oxygens_on_Hf": 0.67}}, "Si_O_Si_bridges": 43, "oxygens_on_one_Si": 9, "O_O_bonds": 0}, "structure_from_the_learned_potentials": {"cell_angstrom": [10.5, 10.5, 30.0], "elements": "O Si Si Si O O O Si O O O Si Si O Si O Si Si Si O Si O O Si O O O Si Si O O O O O Si O O Si O O Si O O O O Si O O Si O O O O Si O Si O O O Si Si O O Si O O O O O O O O O O O O O O O Hf O O O Hf O O O Hf O O Hf O Hf O O O O Hf O O O Hf O O Hf O O Hf Hf Hf O O O Hf O Hf O O O O O Hf Hf Hf Hf O O O Hf Hf O O Hf O O O Hf Hf Hf O Hf O O O Ac O Ce O O Ac O O Ac O O O Ac Ce Ac O Ac O O O O", "tags": "001111000001101110010001101001100011101001111100110101001111100011011110122121111112121212212111211222211221211221212212121221111222122211212221111111111111111111111", "positions_angstrom": [[3.377, 3.662, 5.973], [4.443, 4.417, 6.957], [6.988, 6.36, 9.149], [6.118, 2.243, 11.697], [9.045, 9.478, 14.571], [1.629, 9.306, 11.733], [4.053, 10.207, 8.422], [3.452, 9.07, 7.419], [10.32, 10.194, 5.786], [0.429, 7.787, 7.07], [9.6, 4.135, 7.284], [3.796, 0.852, 13.325], [5.498, 0.41, 8.276], [0.727, 4.237, 5.329], [9.649, 0.396, 14.018], [6.465, 10.168, 9.298], [1.061, 7.941, 12.379], [1.226, 7.245, 8.418], [0.24, 4.218, 8.403], [3.199, 5.427, 13.451], [5.361, 7.169, 6.901], [0.87, 9.965, 8.241], [9.397, 2.346, 5.296], [9.571, 7.105, 10.662], [0.851, 0.998, 10.22], [4.699, 8.564, 6.515], [9.515, 3.214, 12.317], [9.644, 3.925, 5.697], [10.428, 0.563, 8.916], [1.111, 7.6, 13.948], [9.06, 10.489, 9.59], [4.219, 6.012, 6.834], [7.773, 5.666, 7.929], [6.551, 6.678, 5.909], [1.237, 0.377, 11.68], [5.124, 2.95, 10.662], [10.275, 3.587, 9.798], [0.819, 9.331, 6.741], [6.846, 3.253, 12.752], [2.749, 7.837, 8.256], [1.814, 3.294, 6.176], [8.058, 7.169, 10.07], [2.544, 1.123, 12.299], [3.653, 1.662, 14.705], [10.394, 0.462, 12.592], [2.573, 5.362, 11.991], [6.019, 4.172, 6.564], [0.948, 5.666, 8.514], [7.648, 0.004, 10.383], [5.824, 1.564, 7.36], [9.992, 1.498, 7.663], [9.909, 7.886, 12.063], [1.41, 1.772, 5.765], [4.747, 4.344, 9.933], [2.364, 9.515, 6.29], [7.235, 5.285, 6.419], [4.069, 9.799, 13.773], [1.373, 4.237, 11.874], [0.205, 7.682, 9.654], [10.37, 4.132, 11.313], [8.323, 2.964, 13.379], [4.112, 3.984, 8.481], [5.928, 7.349, 8.429], [10.37, 1.303, 6.082], [6.114, 5.246, 9.942], [0.148, 0.895, 15.17], [1.483, 3.366, 7.774], [7.496, 9.523, 11.622], [5.246, 1.166, 12.548], [8.67, 1.207, 17.224], [3.64, 5.087, 10.815], [8.346, 4.826, 5.303], [1.652, 1.81, 21.062], [3.407, 5.635, 22.887], [10.406, 0.384, 22.884], [8.68, 1.786, 21.015], [6.906, 8.162, 22.697], [1.7, 4.347, 20.942], [10.028, 9.756, 19.219], [3.426, 8.416, 20.506], [5.125, 6.971, 20.933], [5.354, 0.904, 17.347], [0.262, 4.457, 18.851], [10.407, 4.161, 24.272], [1.673, 9.518, 20.716], [8.655, 2.867, 24.644], [0.85, 5.165, 15.803], [1.656, 1.498, 23.166], [3.478, 9.823, 18.923], [5.156, 8.12, 24.652], [3.407, 4.159, 24.269], [1.359, 0.516, 17.408], [5.158, 1.496, 23.166], [0.004, 1.889, 19.121], [1.681, 7.017, 21.06], [3.32, 4.506, 18.89], [3.405, 2.908, 22.683], [8.647, 0.801, 19.174], [5.171, 1.81, 21.022], [1.66, 5.307, 24.703], [3.406, 0.381, 22.881], [8.656, 6.753, 23.184], [1.656, 2.867, 24.637], [5.348, 8.642, 16.045], [1.748, 5.72, 19.451], [8.657, 0.064, 24.7], [10.407, 5.637, 22.891], [6.741, 8.262, 20.517], [10.406, 9.416, 24.279], [1.736, 0.568, 19.389], [3.335, 7.05, 18.977], [5.156, 2.866, 24.638], [10.399, 2.912, 22.685], [5.026, 5.703, 19.115], [5.157, 5.306, 24.702], [0.019, 8.271, 20.541], [10.398, 8.164, 22.698], [8.654, 8.121, 24.658], [5.115, 9.516, 20.795], [6.905, 2.91, 22.684], [6.561, 7.205, 18.748], [8.656, 1.5, 23.169], [6.895, 3.33, 20.602], [5.159, 6.748, 23.18], [6.908, 4.159, 24.272], [8.701, 4.258, 17.2], [5.106, 4.353, 20.752], [0.22, 7.072, 18.952], [5.198, 0.557, 19.349], [3.407, 9.415, 24.276], [6.908, 5.635, 22.889], [1.658, 0.062, 24.697], [10.442, 3.239, 20.608], [5.155, 0.062, 24.698], [1.654, 8.12, 24.651], [8.658, 5.308, 24.704], [6.485, 7.174, 16.518], [3.42, 3.178, 20.596], [6.907, 9.414, 24.278], [3.385, 1.788, 19.145], [1.657, 6.75, 23.18], [6.907, 0.382, 22.884], [3.404, 8.16, 22.695], [8.633, 7.418, 20.856], [2.75, 6.416, 15.469], [8.696, 4.356, 20.594], [8.773, 5.718, 18.656], [8.308, 1.377, 13.861], [7.087, 7.055, 14.593], [6.755, 2.826, 16.795], [6.886, 1.987, 19.107], [7.325, 1.526, 10.902], [9.432, 6.283, 14.654], [1.869, 6.776, 11.589], [6.695, 4.515, 18.837], [7.164, 9.917, 19.435], [6.567, 9.284, 13.694], [10.343, 9.483, 16.712], [3.519, 10.303, 16.272], [8.552, 3.867, 14.68], [0.186, 2.914, 16.66], [5.182, 5.715, 16.911], [9.659, 5.58, 11.252], [8.615, 7.198, 16.816], [1.508, 8.482, 16.436]]}, "structure_after_r2SCAN": {"cell_angstrom": [10.5, 10.5, 30.0], "elements": "O Si Si Si O O O Si O O O Si Si O Si O Si Si Si O Si O O Si O O O Si Si O O O O O Si O O Si O O Si O O O O Si O O Si O O O O Si O Si O O O Si Si O O Si O O O O O O O O O O O O O O O Hf O O O Hf O O O Hf O O Hf O Hf O O O O Hf O O O Hf O O Hf O O Hf Hf Hf O O O Hf O Hf O O O O O Hf Hf Hf Hf O O O Hf Hf O O Hf O O O Hf Hf Hf O Hf O O O Ac O Ce O O Ac O O Ac O O O Ac Ce Ac O Ac O O O O", "tags": "001111000001101110010001101001100011101001111100110101001111100011011110122121111112121212212111211222211221211221212212121221111222122211212221111111111111111111111", "positions_angstrom": [[3.377, 3.662, 5.973], [4.443, 4.417, 6.957], [6.993, 6.372, 9.144], [6.171, 2.385, 11.653], [9.292, 9.752, 14.615], [1.651, 9.474, 11.493], [4.053, 10.207, 8.422], [3.452, 9.07, 7.419], [10.32, 10.194, 5.786], [0.429, 7.787, 7.07], [9.6, 4.135, 7.284], [3.82, 1.07, 13.262], [5.405, 0.528, 8.094], [0.727, 4.237, 5.329], [9.788, 0.682, 14.038], [6.55, 10.426, 9.004], [1.083, 8.168, 12.231], [1.226, 7.245, 8.418], [0.24, 4.218, 8.403], [3.285, 5.716, 13.407], [5.361, 7.169, 6.901], [0.87, 9.965, 8.241], [9.397, 2.346, 5.296], [9.565, 7.188, 10.644], [0.84, 1.14, 10.156], [4.699, 8.564, 6.515], [9.588, 3.345, 12.35], [9.644, 3.925, 5.697], [10.428, 0.563, 8.916], [1.197, 8.063, 13.827], [9.083, 10.498, 9.604], [4.219, 6.012, 6.834], [7.773, 5.666, 7.929], [6.551, 6.678, 5.909], [1.326, 0.553, 11.587], [5.085, 3.044, 10.692], [10.29, 3.678, 9.839], [0.819, 9.331, 6.741], [6.919, 3.414, 12.677], [2.749, 7.837, 8.256], [1.814, 3.294, 6.176], [8.061, 7.193, 10.046], [2.684, 1.26, 12.106], [3.621, 2.058, 14.505], [10.619, 0.676, 12.664], [2.607, 5.542, 11.977], [6.019, 4.172, 6.564], [0.948, 5.666, 8.514], [7.602, 0.117, 10.24], [5.467, 1.668, 7.104], [9.992, 1.498, 7.663], [9.92, 8.057, 11.994], [1.41, 1.772, 5.765], [4.721, 4.419, 9.926], [2.364, 9.515, 6.29], [7.235, 5.285, 6.419], [4.053, 10.065, 13.869], [1.42, 4.397, 11.915], [0.199, 7.719, 9.621], [10.423, 4.267, 11.339], [8.366, 3.151, 13.382], [4.112, 3.984, 8.481], [5.928, 7.349, 8.429], [10.37, 1.303, 6.082], [6.117, 5.271, 9.942], [0.1, 1.375, 15.24], [1.483, 3.366, 7.774], [7.341, 9.582, 11.406], [5.333, 1.309, 12.551], [8.706, 2.407, 17.28], [3.626, 5.226, 10.763], [8.346, 4.826, 5.303], [1.761, 3.028, 21.089], [3.529, 6.91, 22.921], [10.528, 1.659, 22.918], [8.83, 2.985, 21.037], [7.028, 9.438, 22.731], [1.807, 5.567, 20.979], [10.032, 10.872, 19.248], [3.549, 9.636, 20.564], [5.254, 8.203, 21.001], [5.406, 2.047, 17.401], [0.357, 5.646, 18.898], [10.529, 5.436, 24.307], [1.765, 10.733, 20.715], [8.777, 4.143, 24.678], [0.984, 5.869, 15.749], [1.778, 2.773, 23.201], [3.626, 11.004, 18.993], [5.278, 9.395, 24.686], [3.529, 5.435, 24.304], [1.485, 1.381, 17.446], [5.28, 2.772, 23.201], [0.151, 3.029, 19.087], [1.779, 8.229, 21.096], [3.432, 5.704, 18.96], [3.527, 4.184, 22.718], [8.752, 1.982, 19.196], [5.284, 3.045, 21.067], [1.782, 6.583, 24.738], [3.528, 1.657, 22.915], [8.778, 8.028, 23.218], [1.778, 4.142, 24.672], [5.935, 9.876, 16.079], [1.861, 6.92, 19.479], [8.779, 1.339, 24.735], [10.529, 6.912, 22.925], [6.872, 9.47, 20.561], [10.528, 10.692, 24.314], [1.891, 1.754, 19.382], [3.463, 8.253, 19.08], [5.278, 4.141, 24.673], [10.521, 4.188, 22.72], [5.14, 6.919, 19.166], [5.279, 6.582, 24.736], [0.118, 9.468, 20.574], [10.52, 9.439, 22.732], [8.776, 9.396, 24.693], [5.245, 10.728, 20.854], [7.027, 4.186, 22.718], [6.725, 8.365, 18.839], [8.778, 2.776, 23.204], [7.004, 4.536, 20.614], [5.281, 8.024, 23.214], [7.03, 5.435, 24.306], [8.808, 5.526, 16.97], [5.235, 5.571, 20.782], [0.347, 8.305, 18.946], [5.334, 1.76, 19.39], [3.529, 10.691, 24.31], [7.03, 6.911, 22.923], [1.78, 1.338, 24.732], [10.584, 4.404, 20.604], [5.277, 1.338, 24.733], [1.776, 9.396, 24.685], [8.78, 6.584, 24.739], [6.697, 8.245, 16.65], [3.535, 4.394, 20.622], [7.029, 10.69, 24.312], [3.498, 2.993, 19.185], [1.779, 8.025, 23.215], [7.029, 1.658, 22.918], [3.526, 9.436, 22.73], [8.758, 8.612, 20.948], [2.904, 7.094, 15.254], [8.827, 5.528, 20.598], [8.923, 6.796, 18.653], [8.374, 1.529, 13.753], [7.114, 7.646, 14.814], [6.842, 3.948, 16.775], [6.989, 3.174, 19.152], [7.326, 1.636, 10.811], [9.514, 7.02, 14.757], [1.869, 6.933, 11.545], [6.844, 5.713, 18.849], [7.269, 11.116, 19.48], [6.635, 9.786, 13.608], [10.528, 10.158, 16.885], [3.737, 11.061, 16.364], [8.576, 4.066, 14.686], [0.192, 3.663, 16.489], [5.175, 6.985, 17.046], [9.69, 5.7, 11.288], [8.825, 8.334, 16.957], [1.692, 9.218, 16.41]]}, "run_times": ["melt and quench of 2 cells with the learned potential PET-MAD, 64 runs (165 atoms): 2,107 to 7,137 s each on 4 vCPUs (AMD EPYC, Intel Xeon).", "r²SCAN relaxation, 128 runs (165 atoms): 450 to 18,720 s each on 16 vCPUs (AMD EPYC, Intel Xeon).", "HSE06 single point, 4 runs (165 atoms): 809 to 3,202 s each on 16 vCPUs (AMD EPYC, Intel Xeon)."]}